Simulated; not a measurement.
{"formula": "CaTiO3", "space_group": "Cmcm", "property": "point defect", "of": {"defect": "O vacancy", "site": ["O", "8g", 0.2048, 0.745, 0.25]}, "method": {"name": "r²SCAN supercell at one k-point, searched from several starting structures in PBEsol, corrected for its size, and set against HSE06's band edges", "program": "VASP 6.6.1, with our DFT code for the band edges and the permittivity, and pydefect 0.10.1 for the correction", "known_error": "Seven anion vacancies' levels were 0.6 eV from measured ones on average; formation energies were 0.5 eV off for Schottky and Frenkel pairs, nearly all in halides, and a like calculation of neutral oxygen vacancies was 0.8 eV off."}, "notes": ["The remaining notes are on the crystal's structure and ground state.", "A real form can lie above another if it is made at high pressure or temperature. DFT can also misrank two forms, as r²SCAN puts rutile above anatase, and hcp Co above bcc.", "The gap in r²SCAN is typically 20 to 30% too narrow, by our tests."], "caution": "Some of these results are doubtful; see the notes after them.", "values": {"stable_charges": null, "transition_levels": null, "formation_energy_with_fermi_level_at_valence_band_top_eV": null, "formation_energy_with_fermi_level_in_mid_gap_eV": null}, "structure": {"cell": {"a": 7.599, "b": 7.675, "c": 7.668}, "sites": [["Ca", "4c", 0, 0.0097, 0.25], ["Ca", "4c", 0, 0.5148, 0.25], ["Ti", "8d", 0.25, 0.25, 0], ["O", "8e", 0.2052, 0, 0], ["O", "8f", 0, 0.2919, 0.0438], ["O", "8g", 0.2048, 0.745, 0.25]], "relaxed_in": "r²SCAN", "starting_structure": "a calculated one from the Materials Project"}, "ground_state": {"method": "r²SCAN", "program": "our DFT code", "energy_above_hull_meV_per_atom": 12, "magnetic_order": "none"}, "notes_on_the_results": {"notes": ["By its imaginary polar vibration the perfect crystal would distort at 0 K, and these numbers are for the undistorted form.", "Charges from +2 to 0 were calculated, in a supercell of 80 atoms whose images lie 10.8 Å apart. There, at one mean-value k-point, away from Γ, VASP relaxed seven defect structures with PBEsol, and then, with r²SCAN, the best at each charge that the defect held. A relaxation stops, often at its first step in the second functional, once it is predicted to gain under 4 meV more in the first or 8 meV in the second, and that gain is counted. One that runs out of steps may have up to 50 meV left. The size correction (after Kumagai and Oba) uses a static permittivity taken as over 200. In our DFT code's perturbation theory with r²SCAN a polar vibration is imaginary, at 82i cm⁻¹, so the crystal has no static permittivity of its own, and that vibration is taken as real and very soft. Of two sites it is on the one that is lowest at a charge of +2, by 0.00 eV in PBEsol. Its other charges were started only there, and on another site its levels may differ.", "The band edges are HSE06's, by our DFT code, 3.7 eV apart. Aligned by the mean electrostatic potential, HSE06's valence-band top lies 0.67 eV below r²SCAN's, and its conduction-band bottom 0.44 eV above r²SCAN's, whose gap is 2.55 eV with the supercell's settings. Unless it is said below, a deep level stays put while those edges move, so its depth changes by that edge's shift.", "The defect's levels aren't settled, since the perfect crystal itself gains by the distortion that the defect sets off.", "What follows is what came out all the same, and none of it is settled. Started from the distortion around one of the defect's states, the perfect supercell falls by 0.91 eV in PBEsol, and each state's energy may hold a gain of that kind. As the Fermi level rises through the gap, the defect's charge goes from +2 to +1, then 0. (+2/+1) lies 3.54 eV above the valence-band top and 0.12 eV below the conduction-band bottom: its electron traps itself on and around one Ti (one with 6 O neighbours). That comes from the closed shell's own orbital, counted from the band edge, which avoids the self-interaction that spreads such a carrier. This level moves with that edge, so HSE06's shift is no part of its depth. In our tests an electron that spreads this far over its neighbours came out up to 1 eV deeper than in HSE06, where that charge often wasn't stable. (+1/0) isn't settled: at a charge of 0, a further electron may well be held like the one before it, but this method can't show by how much. It isn't known whether the defect can turn negative.", "At a charge of +2, its 2 nearest Ti (at first 1.95 Å away) move about 0.2 Å outwards, and its nearest Ca (at first 2.35 Å away) moves about 0.25 Å outwards. At a charge of +1 the defect has the trapped electron. 32% of its orbital is on one Ti, with 58% in all on six more Ti, up to 5.4 Å away. The first Ti's 6 bonds to O, of 1.91 to 2.02 Å, change by between −0.01 and +0.04 Å. Farther out, two O at 4.73 to 5.73 Å move most, by 0.10 to 0.13 Å.", "Formation energy, not settled: −3.16 eV with the Fermi level in mid-gap (−6.82 eV at the valence-band top and 0.38 eV or less at the conduction-band bottom), under the conditions of growth that favour the defect most, with a chemical potential, counted from the element at 0 K, of −5.04 eV for O, in equilibrium with solid TiO from the Materials Project and solid Ca₂TiO₄ (structure by analogy). Under the conditions that favour it least, it costs 3.94 eV more. Where the energy is below zero, the defect would form until it had moved the Fermi level.", "It didn't settle on every site, so a lower one may have been missed.", "These further numbers aren't settled. The distortion that traps the electron costs 0.39 eV, so that its light would peak at 3.15 eV.", "The remaining notes are on the crystal's structure and ground state.", "The crystal lies 12 meV per atom above another structure of this formula, a measured one (COD 1567488) in space group Pnma."]}, "run_times": {"this_property": ["Our DFT code, r²SCAN single point (20 atoms, 36 k-points): 6 s on 4 vCPUs (AMD EPYC).", "Our DFT code, HSE06 single point with band energies (20 atoms, 45 k-points, bands at 2 k-points): 57 s on 16 vCPUs (AMD EPYC).", "Our DFT code, r²SCAN single point with band energies (20 atoms, 108 k-points, bands at 4 k-points): 12 s on 4 vCPUs (AMD EPYC).", "Our DFT code, r²SCAN DFPT Γ-point phonons, permittivity and Born charges with their ground state (20 atoms, 72 k-points, further k-points of its own for the field's response): 50 s on 16 vCPUs (AMD EPYC).", "pydefect, finite-size charge corrections, 9 runs: 2 s each on 4 vCPUs (AMD EPYC), summing to 18 s.", "Its runs, timed or not, include those on the perfect crystal, and any on an element, but not those behind its hull of competing phases."]}}